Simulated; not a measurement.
{"formula": "Ga4As3P", "space_group": "P-43m", "property": "point defect", "of": {"defect": "Si on Ga's site"}, "method": {"name": "HSE06 supercell at one k-point, with the atoms held where r²SCAN left them after a search in PBEsol, and corrected for its size", "program": "VASP 6.6.1, with our DFT code for the band gap and the permittivities, and pydefect 0.10.1 for the correction", "known_error": "Twenty donors' levels were 0.13 eV from measured ones on average, but the eight deeper than 0.1 eV were 0.3 off and the worst 1.2."}, "notes": ["Charges from +1 to −1 were calculated, in a supercell of 48 atoms whose images lie 9.7 Å apart. There, at one mean-value k-point, away from Γ, VASP relaxed ten defect structures with PBEsol, and then, with r²SCAN, the best at each charge that the defect held. A relaxation stops, often at its first step in the second functional, once it is predicted to gain under 4 meV more in the first or 8 meV in the second, and that gain is counted. One that runs out of steps may have up to 50 meV left. The size correction (after Kumagai and Oba) uses a static permittivity of 12.9.", "A DX centre isn't ruled out, since the search has missed that deep state of charge −1 in other such donors. Only the nearest neighbours are listed, so longer bonds may be left out.", "A shallow level's depth isn't the hybrid's own, since the model takes its mass and permittivity from the study in r²SCAN.", "The remaining notes are on the crystal's structure and ground state.", "The gap in r²SCAN is typically 20 to 30% too narrow, by our tests."], "caution": "Some of these results are doubtful; see the notes after them.", "structure": {"cell": {"a": 5.611}, "sites": [["Ga", "4e", 0.2457, 0.2457, 0.2457], ["As", "3c", 0, 0.5, 0.5], ["P", "1a", 0, 0, 0]], "relaxed_in": "r²SCAN", "starting_structure": "an ordered model of a disordered alloy, made by putting other elements into a structure from the Materials Project or the Crystallography Open Database and relaxing it with the learned potential PET-OMat"}, "values": {"host_band_gap_eV": 1.67, "stable_charges": [1, 0], "transition_levels": [{"charges": "+1/0", "above_valence_band_eV": 1.67, "below_conduction_band_eV": 0.0, "kind": "shallow donor"}]}, "ground_state": {"method": "r²SCAN", "program": "our DFT code", "energy_above_hull_meV_per_atom": 5, "magnetic_order": "none"}, "notes_on_the_results": {"notes": ["VASP then ran HSE06 on two of the defect's structures and on the perfect cell, with the atoms held. Those are the states that were stable in r²SCAN or might become so, and the hybrid hasn't tested any other charge. The valence-band top is the perfect cell's highest level, moved by r²SCAN's step from its k-point to the true top, and the gap of 1.7 eV is HSE06's by our DFT code.", "As the Fermi level rises through the gap, the defect's charge goes from +1 to 0. (+1/0) is shallow: no deeper state of its electron was found, and a hydrogen-like model with a calculated band mass of 0.09 free-electron masses binds it by under 0.01 eV. No negative state was found to be stable in the gap.", "Counting from the valence-band top, the study from r²SCAN's energies, in the same gap, has (+1/0) shallow, under 0.01 eV from the conduction-band bottom by a hydrogen-like model.", "At a charge of +1, it has 1 P at 2.30 Å and 3 As at 2.39 Å, where Ga had 1 P at 2.39 Å and 3 As at 2.44 Å.", "In HSE06 some of the charge is in a band at a charge of 0, so that state is left out.", "These further numbers aren't settled. A state at a charge of 0 isn't counted, since some of the charge is in a band. If it is counted, then by HSE06's own states, at +1 and 0, (+1/0) lies 0.21 eV inside the conduction band. The energy of so spread an electron depends on the cell. At its one k-point, the perfect crystal's lowest empty level lies 0.61 eV above the conduction-band bottom, and the electron gains up to 0.12 eV by exchange with itself."]}, "run_times": {"this_property": ["Our DFT code, r²SCAN single point (8 atoms, 54 k-points): 6 s on 4 vCPUs (AMD EPYC).", "Our DFT code, HSE06 single point with band energies (8 atoms, 5×5×5 k-mesh, bands at 2 k-points): 35 s on 16 vCPUs (AMD EPYC).", "Our DFT code, r²SCAN single point with band energies (8 atoms, 5×5×5 k-mesh, bands at 4 k-points): 7 s on 4 vCPUs (AMD EPYC).", "Our DFT code, r²SCAN DFPT Γ-point phonons, permittivity and Born charges with their ground state (8 atoms, 128 k-points, 432-point k-mesh for the density and further k-points of its own for the field's response): 66 s on 16 vCPUs (AMD EPYC).", "pydefect, finite-size charge corrections, 10 runs: 2 to 3 s each on 4 vCPUs, summing to 23 s.", "Its runs, timed or not, include those on the perfect crystal, and the semilocal search for the defect's structures."]}}